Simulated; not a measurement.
{"formula": "Ag6ZnF8", "space_group": "R-3", "property": "electric field gradients and quadrupole couplings", "method": {"name": "r²SCAN", "program": "dft", "known_error": "In our tests on 74 crystals, 83 quadrupole couplings of various elements lay typically 10% from the measured ones, and within 25% four times in five, though small ones can be far off."}, "notes": ["The gradients are for atoms at rest. Vzz is the tensor's principal value of largest size. A coupling is the size of eQVzz/h, for the isotope's tabulated quadrupole moment Q (Stone, IAEA, INDC(NDS)-0833, 2021). A site's number counts its element's sites in the structure's order.", "The remaining notes are on the crystal's structure and ground state.", "r²SCAN puts Cu's and Ag's filled d levels too high, so such a compound's gap is typically 1 to 2 eV too narrow, and can close."], "caution": "Some of these results are doubtful; see the notes after them.", "values": {"sites": {"Ag": {"Vzz_1e21_V_per_m2": -5.77, "asymmetry": 0.96}, "Zn": {"Vzz_1e21_V_per_m2": -0.22, "asymmetry": 0.0, "Vzz_axis": "along c", "isotope": "67Zn", "quadrupole_coupling_size_MHz": 0.663, "highest_NQR_line_MHz": 0.199}, "F1": {"Vzz_1e21_V_per_m2": -0.91, "asymmetry": 0.0}, "F2": {"Vzz_1e21_V_per_m2": 5.12, "asymmetry": 0.47}}}, "structure": {"cell": {"a": 7.089, "c": 14.156}, "sites": [["Ag", "18f", 0.0051, 0.4203, 0.0924], ["Zn", "3a", 0, 0, 0], ["F", "6c", 0, 0, 0.3476], ["F", "18f", 0.027, 0.2453, 0.9175]], "relaxed_in": "r²SCAN", "starting_structure": "a calculated one from the Alexandria database"}, "ground_state": {"method": "r²SCAN", "program": "dft", "energy_above_hull_meV_per_atom": 16, "magnetic_order": "none"}, "notes_on_the_results": {"notes": ["Where the asymmetry is near 1, Vzz's sign and axis say little."]}, "run_times": {"this_property": ["r²SCAN single point with electric field gradients (15 atoms, 6×6×6 k-mesh): 15 s on 4 vCPUs (AMD EPYC)."]}}